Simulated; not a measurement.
{"material": "amorphous SiO₂/largely crystalline HfO₂ with an oxide layer of 75% Eu and 25% La", "family": "dipole layers between amorphous silica and largely crystalline hafnia", "design": {"dopant": "Eu", "codopant": "La", "share": 25}, "added_cations_1e14_per_cm2": {"Eu": 5.44, "La": 1.81}, "method": "Learned potentials made this structure. NEP89 quenched the two films, and PET-MAD relaxed them, and then, with every mass set to 25 u, melted the middle of the stack at 5000 K, held it at 3200 K for 4.5 ps, cooled it to 1400 K in 9 ps and then to 100 K, and relaxed it. r²SCAN in VASP at 420 eV (PAW, Γ point, dipole correction) then relaxed it for up to 12 steps, towards 0.12 eV/Å. Atoms tagged 0 stayed where the potentials put them, and those tagged 2 moved as one body. A threshold shift is the vacuum step of a blank, which is the same stack with a layer of HfO₂, less this stack's. The learned potential is poor for open 4f shells, so it melted Y in place of Eu, and only the DFT relaxation tells the two apart. There Eu is trivalent, with its 4f electrons held in the core, so their levels are left out of the gap. Our DFT code has no PAW file of Eu, Gd or Yb with 4f in the core, so VASP calculated these cells. The undoped ones are our DFT code's.", "check_against_measurements": "This method missed its check: for six elements, differences between mean shifts were 0.32 V off, where 0.25 was allowed and predicting no change gives 0.44. That supports a large change's direction, and not its size. The other quantities are unchecked. No measured shift was compared for Eu.", "limits": "There is no silicon channel, gate metal or fixed charge, and the layer was put at the interface by hand. The potentials have no explicit long-range electrostatics. PET-MAD's energies favour large dipoles more than r²SCAN's do, so it probably exaggerates differences between layers. The slab's free faces can set its gap. The melt's height is fixed by an assumed volume for each oxide, which the added thickness mostly repeats.", "note": "This is one small glass. Its step scatters from glass to glass by 0.6 to 1.2 V, depending on the layer, so only the mean of many is a prediction. A state's shares are of its weight inside VASP's PAW spheres, and another division would give other shares.", "zero_of_the_shifts": "The blank only adds HfO₂ to HfO₂, which should shift nothing, yet its vacuum step lies 0.26 ± 0.05 V from that of the stack with no layer, for an unknown cause. So the zero of these shifts is unsure by about that much, and those from the blank were mostly more negative than the measured ones.", "threshold_shift_of_all_cells_V": {"mean": -0.453, "standard_error": 0.068, "cells": 128, "mean_from_the_stack_with_no_layer": -0.188}, "r2SCAN": {"vacuum_step_hafnia_less_silica_eV": -0.994, "slab_gap_eV": 4.048, "highest_filled_state_shares": {"Si": 0.0, "O": 0.91, "Hf": 0.07, "Eu": 0.03, "La": 0.0}, "lowest_empty_state_shares": {"Si": 0.0, "O": 0.14, "Hf": 0.77, "Eu": 0.04, "La": 0.04}, "threshold_shift_V": -0.611, "largest_force_left_eV_per_angstrom": 0.143, "dopants": {"Eu": {"effective_coordination_number": 5.63, "oxygen_bond_angstrom": 2.312, "share_of_its_oxygens_on_Si": 0.56, "share_of_its_oxygens_on_Hf": 0.56}, "La": {"effective_coordination_number": 6.25, "oxygen_bond_angstrom": 2.455, "share_of_its_oxygens_on_Si": 0.5, "share_of_its_oxygens_on_Hf": 0.64}}, "Si_O_Si_bridges": 40, "oxygens_on_one_Si": 17, "O_O_bonds": 0}, "structure_from_the_learned_potentials": {"cell_angstrom": [10.5, 10.5, 30.0], "elements": "Si Si O O Si O O Si O Si Si Si O O O O Si Si O O O O Si O O O O O Si O Si O O O O O Si O Si O Si O O O O O O O O O Si O Si Si Si Si O Si O O O O O Si Si O O O O O O Si O Hf O Hf O O O O O O O O O Hf O Hf Hf O O O O O O Hf Hf O Hf Hf O O O O O O Hf Hf O Hf Hf Hf O O Hf O Hf O O Hf O Hf O O Hf Hf O Hf O O O O O O Hf O O O O Hf O Hf O O O Eu O O Eu Eu O O Eu O Eu O La O O La O O Eu O", "tags": "01100001000110100010110101011010010101101011100000010111000111101101010122212111112121121221121211112112222111212221222222221211222111221122111111111111111111111111", "positions_angstrom": [[4.136, 7.156, 6.636], [9.588, 0.39, 14.687], [7.917, 2.988, 11.623], [8.192, 3.64, 8.954], [0.783, 10.255, 6.288], [3.46, 0.611, 9.32], [5.888, 6.121, 8.854], [8.944, 7.906, 13.8], [10.328, 5.417, 8.232], [1.398, 2.364, 6.781], [1.23, 7.497, 6.207], [5.402, 5.723, 15.577], [7.397, 8.028, 13.952], [1.045, 3.868, 6.357], [2.672, 2.699, 10.477], [9.166, 0.664, 9.153], [3.33, 0.616, 7.712], [4.938, 7.411, 9.251], [6.679, 5.788, 16.544], [4.761, 0.127, 7.173], [6.778, 2.864, 13.957], [9.255, 3.999, 13.668], [5.347, 4.935, 7.832], [3.108, 0.426, 12.01], [4.253, 4.158, 8.741], [7.202, 6.885, 11.085], [7.31, 9.97, 7.388], [1.23, 6.935, 10.299], [8.765, 6.798, 10.982], [4.71, 5.647, 6.516], [8.742, 3.694, 10.454], [0.608, 2.029, 8.162], [0.932, 1.259, 5.652], [1.046, 0.648, 10.396], [3.703, 7.352, 8.194], [2.694, 5.13, 10.653], [5.804, 9.42, 7.457], [4.815, 3.789, 11.489], [1.521, 2.294, 14.491], [8.168, 1.87, 7.007], [10.492, 1.496, 9.544], [9.794, 10.191, 6.884], [8.781, 3.885, 16.85], [9.484, 7.485, 12.283], [2.503, 8.317, 12.178], [0.265, 6.257, 5.763], [1.03, 7.616, 7.836], [5.348, 8.243, 6.389], [2.071, 10.156, 7.306], [5.714, 8.797, 8.96], [7.937, 3.423, 7.38], [10.177, 2.864, 10.42], [8.584, 0.428, 7.631], [2.607, 1.07, 10.622], [3.763, 3.948, 10.304], [2.55, 6.786, 11.302], [6.418, 3.913, 7.204], [10.377, 4.962, 6.67], [2.784, 7.264, 5.779], [4.194, 7.172, 10.728], [0.604, 0.983, 14.934], [9.294, 5.168, 10.952], [4.334, 6.934, 15.97], [0.256, 6.779, 9.001], [8.208, 2.804, 13.264], [9.829, 9.299, 14.151], [2.973, 2.084, 7.083], [9.36, 7.378, 9.583], [0.846, 8.879, 5.436], [1.469, 2.553, 12.905], [8.918, 4.305, 6.425], [3.467, 9.528, 12.81], [3.516, 0.354, 24.5], [10.136, 7.351, 23.036], [6.002, 2.102, 22.736], [3.665, 5.427, 20.376], [6.0, 5.601, 22.743], [4.388, 7.381, 20.859], [3.017, 0.46, 17.131], [9.964, 3.894, 20.869], [9.898, 9.014, 18.691], [3.055, 9.429, 14.428], [0.751, 9.1, 22.744], [2.074, 6.058, 19.132], [0.748, 5.602, 22.749], [9.848, 4.787, 15.565], [10.347, 1.974, 18.986], [2.223, 2.102, 24.128], [3.714, 9.244, 16.546], [8.764, 3.85, 24.505], [8.725, 2.107, 22.54], [4.619, 4.28, 15.959], [7.618, 1.672, 18.728], [3.478, 2.109, 22.544], [0.79, 5.854, 16.687], [10.136, 3.852, 23.033], [0.61, 0.118, 19.343], [4.695, 5.515, 18.658], [8.748, 2.3, 20.238], [7.101, 0.309, 17.25], [6.001, 9.101, 22.741], [0.929, 3.642, 15.184], [9.693, 0.246, 20.793], [3.476, 9.1, 22.547], [3.514, 3.851, 24.502], [8.722, 5.601, 22.548], [2.222, 5.6, 24.133], [3.524, 9.226, 20.363], [5.732, 9.447, 16.597], [8.584, 8.853, 20.328], [2.222, 9.1, 24.131], [0.718, 7.394, 18.408], [8.765, 0.354, 24.495], [8.763, 7.352, 24.506], [7.471, 9.1, 24.129], [1.662, 8.784, 19.687], [10.139, 0.352, 23.028], [6.323, 3.85, 24.554], [3.473, 5.601, 22.546], [7.473, 2.102, 24.125], [3.513, 7.351, 24.501], [4.889, 0.352, 23.03], [6.326, 0.354, 24.554], [1.073, 3.85, 24.56], [3.753, 2.187, 20.397], [7.471, 5.6, 24.131], [4.115, 8.751, 18.517], [8.737, 5.641, 20.445], [1.076, 0.353, 24.554], [1.073, 7.354, 24.564], [6.323, 7.352, 24.557], [1.93, 8.136, 16.838], [4.71, 0.326, 20.91], [2.301, 0.696, 20.13], [4.885, 3.851, 23.029], [8.725, 9.098, 22.546], [7.657, 4.037, 19.79], [2.4, 3.451, 17.507], [0.751, 2.103, 22.741], [4.886, 7.349, 23.03], [5.916, 1.806, 16.573], [3.85, 2.223, 16.868], [9.912, 7.392, 20.939], [4.842, 3.877, 20.992], [8.896, 1.33, 13.545], [4.828, 3.428, 13.632], [2.395, 3.728, 20.302], [4.689, 2.488, 18.694], [5.867, 7.355, 12.638], [6.728, 3.631, 17.769], [5.454, 5.603, 13.959], [2.012, 6.034, 12.756], [0.762, 4.015, 18.878], [7.285, 9.499, 18.907], [0.92, 4.259, 11.925], [7.433, 7.162, 20.186], [6.061, 7.497, 18.275], [9.853, 5.882, 18.827], [3.139, 2.211, 14.843], [1.427, 7.655, 14.478], [8.676, 0.284, 16.019], [5.006, 9.258, 12.658], [2.992, 5.508, 17.127], [9.678, 6.779, 14.738]]}, "structure_after_r2SCAN": {"cell_angstrom": [10.5, 10.5, 30.0], "elements": "Si Si O O Si O O Si O Si Si Si O O O O Si Si O O O O Si O O O O O Si O Si O O O O O Si O Si O Si O O O O O O O O O Si O Si Si Si Si O Si O O O O O Si Si O O O O O O Si O Hf O Hf O O O O O O O O O Hf O Hf Hf O O O O O O Hf Hf O Hf Hf O O O O O O Hf Hf O Hf Hf Hf O O Hf O Hf O O Hf O Hf O O Hf Hf O Hf O O O O O O Hf O O O O Hf O Hf O O O Eu O O Eu Eu O O Eu O Eu O La O O La O O Eu O", "tags": "01100001000110100010110101011010010101101011100000010111000111101101010122212111112121121221121211112112222111212221222222221211222111221122111111111111111111111111", "positions_angstrom": [[4.136, 7.156, 6.636], [9.784, 0.484, 14.515], [7.906, 3.04, 11.603], [8.192, 3.64, 8.954], [0.783, 10.255, 6.288], [3.46, 0.611, 9.32], [5.888, 6.121, 8.854], [9.038, 8.03, 13.683], [10.328, 5.417, 8.232], [1.398, 2.364, 6.781], [1.23, 7.497, 6.207], [5.736, 5.662, 15.292], [7.506, 8.225, 13.895], [1.045, 3.868, 6.357], [2.621, 2.75, 10.336], [9.166, 0.664, 9.153], [3.33, 0.616, 7.712], [4.938, 7.411, 9.251], [7.046, 5.757, 16.22], [4.761, 0.127, 7.173], [7.081, 2.857, 14.074], [9.406, 4.088, 13.492], [5.347, 4.935, 7.832], [3.141, 0.546, 11.963], [4.253, 4.158, 8.741], [7.194, 7.036, 10.995], [7.31, 9.97, 7.388], [1.263, 6.824, 10.287], [8.75, 6.868, 10.906], [4.71, 5.647, 6.516], [8.746, 3.74, 10.434], [0.608, 2.029, 8.162], [0.932, 1.259, 5.652], [1.034, 0.658, 10.381], [3.703, 7.352, 8.194], [2.865, 5.141, 10.818], [5.804, 9.42, 7.457], [4.94, 3.553, 11.306], [1.681, 2.37, 14.266], [8.168, 1.87, 7.007], [10.477, 1.523, 9.55], [9.794, 10.191, 6.884], [9.198, 3.914, 16.723], [9.516, 7.548, 12.178], [2.555, 8.432, 12.042], [0.265, 6.257, 5.763], [1.03, 7.616, 7.836], [5.348, 8.243, 6.389], [2.071, 10.156, 7.306], [5.714, 8.797, 8.96], [7.937, 3.423, 7.38], [10.169, 2.9, 10.415], [8.584, 0.428, 7.631], [2.58, 1.139, 10.582], [3.786, 3.912, 10.278], [2.614, 6.824, 11.289], [6.418, 3.913, 7.204], [10.377, 4.962, 6.67], [2.784, 7.264, 5.779], [4.221, 7.208, 10.716], [0.768, 1.109, 14.851], [9.238, 5.24, 10.89], [4.738, 6.952, 15.614], [0.256, 6.779, 9.001], [8.386, 2.843, 13.184], [9.995, 9.401, 13.978], [2.973, 2.084, 7.083], [9.385, 7.447, 9.529], [0.846, 8.879, 5.436], [1.524, 2.457, 12.675], [8.918, 4.305, 6.425], [3.554, 9.63, 12.649], [3.756, 0.423, 24.152], [10.376, 7.42, 22.689], [6.242, 2.171, 22.388], [3.902, 5.489, 20.05], [6.24, 5.67, 22.396], [4.628, 7.443, 20.544], [3.194, 0.489, 16.908], [10.189, 3.951, 20.549], [10.153, 9.084, 18.37], [3.239, 9.493, 14.282], [0.991, 9.169, 22.396], [2.325, 6.137, 18.84], [0.989, 5.672, 22.402], [10.027, 4.916, 15.365], [10.548, 1.992, 18.682], [2.463, 2.172, 23.78], [3.959, 9.312, 16.317], [9.005, 3.92, 24.157], [8.966, 2.176, 22.193], [4.925, 4.268, 15.76], [7.808, 1.71, 18.467], [3.718, 2.178, 22.196], [0.969, 5.959, 16.41], [10.376, 3.921, 22.686], [0.86, 0.179, 19.019], [4.96, 5.571, 18.345], [8.98, 2.348, 19.934], [7.275, 0.351, 17.011], [6.241, 9.17, 22.393], [1.146, 3.854, 14.747], [9.956, 0.29, 20.478], [3.717, 9.169, 22.2], [3.754, 3.92, 24.155], [8.963, 5.67, 22.2], [2.462, 5.67, 23.785], [3.766, 9.298, 20.062], [5.967, 9.461, 16.319], [8.844, 8.913, 20.007], [2.462, 9.169, 23.784], [0.954, 7.453, 18.191], [9.005, 0.423, 24.147], [9.003, 7.421, 24.159], [7.711, 9.169, 23.781], [1.908, 8.861, 19.398], [10.379, 0.421, 22.68], [6.564, 3.919, 24.206], [3.714, 5.67, 22.199], [7.713, 2.172, 23.777], [3.753, 7.42, 24.154], [5.129, 0.421, 22.682], [6.566, 0.423, 24.206], [1.314, 3.919, 24.212], [3.949, 2.262, 20.098], [7.711, 5.669, 23.784], [4.381, 8.794, 18.242], [8.961, 5.692, 20.131], [1.316, 0.422, 24.207], [1.313, 7.423, 24.216], [6.563, 7.421, 24.209], [2.267, 8.111, 16.611], [4.948, 0.395, 20.581], [2.532, 0.758, 19.828], [5.125, 3.92, 22.681], [8.965, 9.167, 22.198], [7.899, 4.088, 19.512], [2.604, 3.517, 17.127], [0.991, 2.172, 22.393], [5.126, 7.418, 22.683], [6.048, 1.774, 16.314], [4.038, 2.246, 16.618], [10.177, 7.46, 20.595], [5.066, 3.941, 20.662], [9.142, 1.394, 13.332], [5.099, 3.252, 13.436], [2.635, 3.797, 19.943], [4.871, 2.567, 18.402], [5.913, 7.474, 12.636], [6.909, 3.672, 17.5], [5.765, 5.461, 13.686], [2.086, 6.19, 12.792], [0.922, 4.066, 18.479], [7.529, 9.542, 18.613], [0.904, 4.364, 12.039], [7.7, 7.224, 19.855], [6.33, 7.534, 17.945], [10.067, 5.985, 18.526], [3.283, 2.257, 14.62], [1.497, 7.823, 14.359], [8.854, 0.376, 15.822], [5.094, 9.438, 12.416], [3.235, 5.624, 16.773], [9.748, 6.894, 14.62]]}, "run_times": ["melt and quench of 2 cells with the learned potential PET-MAD, 64 runs (164 atoms): 1,841 to 7,386 s each on 4 vCPUs (AMD EPYC, Intel Xeon).", "r²SCAN relaxation in VASP, 128 runs (164 atoms): 1,684 to 7,032 s each on 16 vCPUs (AMD EPYC, Intel Xeon).", "HSE06 single point in VASP, 4 runs (164 atoms): 1,469 to 5,395 s each on 16 vCPUs (AMD EPYC, Intel Xeon)."]}